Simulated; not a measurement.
{"formula": "AuSbSe", "space_group": "Pm", "property": "orbital make-up of the electronic states", "method": {"name": "r²SCAN, with Löwdin's projections of the states", "program": "our DFT code", "known_error": "In our tests on 61 crystals, our DFT code and VASP agreed within 0.05 eV on a centre and 1 point on a share nine times in ten, but another choice of orbitals often changes a share by 10 to 60% of itself, and typically moves a centre by 0.1 eV, or by 0.3 for an early metal's d and 0.7 for a metal's p."}, "notes": ["Our DFT code projects the states on free atoms' orbitals, made orthogonal by Löwdin's method, and our own script averages over energy, so counts and shares are approximate.", "A shell's centre is the mean energy of the middle 80% of its filled states, over all its element's atoms, and its marks are the means around their 10% and 90% points. Its count includes its share of the bonds, so a formally empty shell has one too.", "Energies are from the Fermi level, and states are counted down to −12 eV, or −17 for Sb 5s, Sb 5p and Se 4p. A shell may have gaps between its marks, so its centre is a mean and needn't be a level. Weight in a distant band can pull a mark far out, and the centre too.", "Densities of states are of both spins, and are converged to about 5%, except beside narrow peaks and in dips. Those at the Fermi level are averaged over about 0.1 eV, so beside a steep edge they take in its tail.", "The rest of the states lies in shells that aren't named, such as most elements' outer s, or in no orbital, as between the atoms. Most metals' empty p shells aren't projected on, so their neighbours' counts and shares take in part of that weight.", "These states are calculated without spin–orbit coupling, which would split Au 5d, Sb 5p and Se 4p."], "caution": "The crystal's structure or ground state is in some doubt; see the notes after the results.", "structure": {"cell": {"a": 4.29, "b": 5.616, "c": 6.338, "beta": 109.63}, "sites": [["Au", "1a", 0, 0, 0], ["Au", "1b", 0.3374, 0.5, 0.6608], ["Sb", "1a", 0.3027, 0, 0.6973], ["Sb", "1b", 0.6336, 0.5, 0.3559], ["Se", "1a", 0.7343, 0, 0.3118], ["Se", "1b", 0.083, 0.5, 0.983]], "relaxed_in": "r²SCAN", "starting_structure": "a calculated one from the Alexandria database"}, "values": {"filled_shells": {"Au 5d": {"electrons_per_atom": 9.6, "centre_eV": -4.73, "lower_mark_eV": -6.0, "upper_mark_eV": -3.2}, "Sb 5s": {"electrons_per_atom": 1.9, "centre_eV": -9.32, "lower_mark_eV": -11.4, "upper_mark_eV": -2.9}, "Sb 5p": {"electrons_per_atom": 3.0, "centre_eV": -3.75, "lower_mark_eV": -7.7, "upper_mark_eV": -0.9}, "Se 4p": {"electrons_per_atom": 4.5, "centre_eV": -3.77, "lower_mark_eV": -6.7, "upper_mark_eV": -1.3}}, "states_at_the_fermi_level_per_eV_per_atom": 0.31, "mean_states_per_eV_per_atom_in_ranges_from_the_fermi_level": {"−1.5 to 0 eV": 0.37, "−0.3 to 0 eV": 0.25, "0 to 0.3 eV": 0.41, "0 to 1.5 eV": 0.41}, "shares_at_the_fermi_level_percent": {"Sb 5p": 46, "Se 4p": 26, "Au 5d": 11, "Sb 5s": 4, "the rest": 12}, "states_at_the_fermi_level_per_eV_per_atom_of_its_element": {"Au 5d": 0.11, "Sb 5s": 0.036, "Sb 5p": 0.43, "Se 4p": 0.24}}, "ground_state": {"method": "r²SCAN", "program": "our DFT code", "energy_above_hull_meV_per_atom": 86, "magnetic_order": "none"}, "notes_on_the_results": {"notes": ["Within 1.5 eV of the Fermi level the density of states, per eV and atom and averaged over about 0.1 eV, is highest (0.58) at +1.45 eV. Within 1.5 eV of the Fermi level it is lowest (0.22) at −0.30 eV.", "The remaining notes are on the crystal's structure and ground state.", "The crystal lies 86 meV per atom above another structure of this formula, one built by analogy with a form of AuSbTe, in space group C2/c."]}, "run_times": {"this_property": ["Our DFT code, r²SCAN single point with density of states (6 atoms, 378 k-points, 2,112-point k-mesh for the density of states): 99 s on 16 vCPUs (Intel Xeon)."]}}